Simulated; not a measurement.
{"fragment": "CH3NH", "formula": "CH4N", "face": "HfN(100)", "about": "Part of a network of reactions for the thermal atomic layer deposition of HfN on itself. The slab was cut from the crystal at rev-vdW-DF2's lattice (a = 4.529 Å), and is 6.9 Å thick, with its lowest 50% of atoms held and Hf and N outermost. In rev-vdW-DF2 it had the lowest surface energy of 6 endings with the film's own formula, of 6 low-index faces that aren't polar, each in its smallest cell. In rev-vdW-DF2's tests of this slab with Cl, CO and an adatom, a finer k-mesh than the energies' moved an energy of adsorption by up to 0.02 eV (1.1%), a wider cell (where the site was the same) by 0.01 eV (0.6%), and more held layers by 0.07 eV (3.0%), where the percentages are of those energies' mean size. Its low work function can bring the program's warning of density in the vacuum, but 7.5 Å more vacuum moved the energies of NH₃, NH₂ and Br by at most 0.001 eV (0.1% of their binding). Vibrations are taken on a rigid slab, so by the reduced mass the stretch of a bond to one of its N, other than H's, can be a quarter or more too low.", "method": "Plane-wave PAW DFT. rev-vdW-DF2 made the structures and vibrations, from starts that learned potentials proposed, and r²SCAN+rVV10, optB88-vdW and RPBE are single points on those structures. optB88-vdW is close kin to rev-vdW-DF2, so their agreement shows little, and RPBE has no dispersion, so it binds large fragments too weakly. A star marks what is adsorbed. Each fragment is alone in its cell on a clean face, where a film that grows is crowded and rough. Energies are electronic, with no zero-point energy unless they say so. The slab is Hf40N40, with its lowest 40 atoms held, in a cell of 1.03 nm² by 25 Å, with a dipole correction. Its k-mesh is 2×2 shifted for structures and 3×3 for energies, which are extrapolated from a Gaussian smearing of 0.2 eV. Each energy had a search for lower electronic states. rev-vdW-DF2's also tested for a magnet, and the other methods have spin only where it found one. Free molecules and solids were relaxed in rev-vdW-DF2 too, in cells and meshes of their own, and each method has one cutoff for them and the slab. Atoms count as bonded within 1.22 times the sum of their covalent radii plus 0.1 Å, and hollows of different stacking aren't told apart. Wavenumbers are with the slab held still, so by the reduced mass the stretch of a bond to one of its atoms is too low, by up to about half where that atom is much the lighter.", "search": "The learned potential PET-MAD relaxed 40 starts, which were made by docking it at random sites. It then tried 16 changes to the lowest. Another learned potential relaxed 96 more starts. DFT relaxed 4 of the proposed structures.", "known_errors": ["Against 9 binding energies of H, O and small molecules on Ru, Rh and Ir, derived from measurements, the mean absolute error was 0.33 eV (29% of the mean size) in rev-vdW-DF2, 0.49 (43%) in r²SCAN+rVV10, 0.33 (29%) in optB88-vdW and 0.29 (25%) in RPBE. In rev-vdW-DF2, all of them were too strong. RPBE's error is mostly that of NH₃ and two alkanes, which it binds too weakly or not at all. In rev-vdW-DF2, 7 differences between them of over 0.2 eV (0.61 on average) were 25% off, and 100% had the right sign. So rev-vdW-DF2 missed our pass mark (0.2 eV and 25%, with differences under 50% off and 85% right in sign). Trends between faces are barely tested. No measured case had a halogen, a precursor or a large ligand, or was on Mo or a compound.", "A random 75 early fragments were searched again, about three times as hard and from another seed. In rev-vdW-DF2 that found a state over 0.1 eV lower (3% of a mean formation energy) in 6 of them, by at most 0.8 eV. The larger ones among them had had about 50 to 65 starts on PET-MAD, where later ones have 112."], "formation_energy_eV": {"reaction": "CH4(g) + NH3(g) → CH3NH* + 1.5 H2(g)", "rev-vdW-DF2": -0.15, "r²SCAN+rVV10": -0.25, "optB88-vdW": -0.3, "RPBE": 0.57, "range": "0.87 eV, 274% of their mean size (0.15 eV without RPBE)", "signs": "differ, but only by RPBE's"}, "in_rev-vdW-DF2": {"bonded": "N to 2 Hf", "bonds_to_the_slab_Å": {"N5–Hf(s)": [2.37, 2.37]}, "own_bonds_Å": {"C1–H2": 1.11, "C1–H3": 1.11, "C1–H4": 1.1, "C1–N5": 1.47, "N5–H6": 1.03}, "bader_charge_e": -0.67, "bader_charges_e": {"C1": 0.32, "H2": -0.02, "H3": -0.02, "H4": -0.04, "N5": -1.21, "H6": 0.3}, "work_function_eV": {"clean": 2.87, "with_it": 2.84}, "d_band_centre_of_the_bonded_atoms_when_clean_eV": 1.44, "largest_move_of_a_slab_atom_Å": 0.18, "wavenumbers_cm-1": "97 125 193 260 269 395 730 1003 1019 1097 1297 1380 1435 1450 2873 2915 2935 3336", "poses_and_their_eV_above_it_on_the_structures_mesh": [["N to 2 Hf", 0.0], ["N to 1 Hf", 0.03]], "structure_Å": "C1 0.00 0.00 2.90; H2 -0.87 -0.21 3.55; H3 0.82 0.35 3.55; H4 0.32 -0.96 2.46; N5 -0.31 0.95 1.82; H6 -0.61 1.83 2.24; Hf(s) 1.15 1.41 0.02; Hf(s) -1.76 0.44 0.02"}, "run_times": ["a search for a fragment's poses with the learned potential PET-MAD (86 atoms): 184 s on 16 vCPUs (Intel Xeon).", "relaxations with a learned potential, and not DFT (86 atoms): 16 s on one shared H100.", "rev-vdW-DF2 relaxation of a slab, 5 runs (80 to 86 atoms): 41 to 813 s each on 16 vCPUs (AMD EPYC, Intel Xeon).", "rev-vdW-DF2 single point on a slab, with a search for lower electronic states, 4 runs (80 to 86 atoms): 50 to 641 s each on 16 vCPUs (AMD EPYC, Intel Xeon).", "r²SCAN+rVV10 single point on a slab, with a search for lower electronic states, 2 runs (80 to 86 atoms): 185 to 283 s each on 16 vCPUs (AMD EPYC).", "optB88-vdW single point on a slab, with a search for lower electronic states, 2 runs (80 to 86 atoms): 68 to 344 s each on 16 vCPUs (AMD EPYC, Intel Xeon).", "RPBE single point on a slab, with a search for lower electronic states, 2 runs (80 to 86 atoms): 60 to 66 s each on 16 vCPUs (AMD EPYC).", "rev-vdW-DF2 force constants of an adsorbate by finite differences in the DFT code (86 atoms): 2,194 s on 16 vCPUs (Intel Xeon)."]}